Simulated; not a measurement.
{"formula": "KCdF3", "space_group": "Pnma", "property": "lattice thermal conductivity", "of": {"temperature_K": 600}, "method": {"name": "the phonons' Boltzmann equation with three-phonon, four-phonon and isotope scattering, and wave-like tunnelling between branches, on forces from r²SCAN", "program": "The DFT code, phono3py 4.13 and FourPhonon 1.3, with our own scripts for the force constants", "known_error": "In our tests near 300 K, some in PBEsol, crystals that were too anharmonic for this method or had imaginary modes came out at 0.3 to 4 times the measured value."}, "notes": ["An element's sites are numbered in the order in which the structure lists them.", "Wavevectors q are in the reciprocal axes of the conventional cell.", "The remaining notes are on the crystal's structure and ground state.", "The gap of a halide in r²SCAN is typically 25 to 35% too narrow, by our tests."], "caution": "Some of these results are doubtful; see the notes after them.", "structure": {"cell": {"a": 6.178, "b": 8.632, "c": 6.064}, "sites": [["K", "4c", 0.0436, 0.25, 0.4894], ["Cd", "4a", 0, 0, 0], ["F", "4c", 0.4753, 0.25, 0.5798], ["F", "8d", 0.2088, 0.5422, 0.707]], "relaxed_in": "r²SCAN", "starting_structure": "a measured one from the Crystallography Open Database"}, "values": {"conductivity_W_per_m_K": null}, "ground_state": {"method": "r²SCAN", "program": "dft", "energy_above_hull_meV_per_atom": 0, "magnetic_order": "none"}, "notes_on_the_results": {"notes": ["The conductivity isn't settled, since in displacements as large as thermal motion's at 600 K the cubic forces are 40.1% of the harmonic ones, and we trust force constants of the lattice at rest only up to 30%. The fitted force constants give no imaginary phonon.", "Its phonons' widths are on average 41.0% of their frequencies, counting none as over 100%, where we trust this perturbation theory only up to 8%. Without four-phonon scattering, whose calculated rates are unsure once they are so high, the mean width would be 14.8%. The solution itself came to 0.68 W/(m K), as a mean over directions. That and the figures below may be far off, and count as no values. In our tests, crystals that were too anharmonic mostly came out at 0.4 to 0.9 times their measured conductivities, but CuI at 4 times. The force constants were fitted to the forces in 70 randomly displaced supercells, with Born charges found by perturbation theory with r²SCAN.", "By direction, the solution came to 0.67 W/(m K) along a, 0.67 along b and 0.69 along c.", "The heat capacity is 2.50 MJ/(m³ K). In displacements as large as classical thermal motion's, the cubic forces are 40% of the harmonic ones. The strongest bonds set that figure, which says little of a loosely held atom. Over all the modes, most of which carry little heat, the phonons' widths are on average 41.0% of their frequencies, and would be 14.8% without four-phonon scattering. Four-phonon collisions make 43% of the scattering of those that carry the heat.", "Half of the heat is carried by phonons below 95 cm⁻¹, and nine tenths below 368, in a spectrum that reaches 478 and whose widest gap runs from 268 to 300. Half is carried by free paths of over 0.29 nm, in modes that hold 4.4% of the heat capacity. Half is carried by phonons that are faster than 2.0 km/s, and half by those that live longer than 0.15 ps. These medians follow whichever modes still carry the heat, so more scattering can raise them.", "By frequency, in steps of 50 cm⁻¹ from zero, the shares of the heat are 42, 9, 9, 7, 4, 1, 11 and 15%, with 3% above 400. By branch, counted from the lowest at each wavevector, the first 6 carry 18, 13, 13, 2, 0 and 0%, and the other 54 together 54%.", "These are the 8 modes with the largest shares of the heat on this mesh of 315 wavevectors, each with its number of equivalent wavevectors, its frequency, speed and lifetime, and their joint share: branch 3 at q = (1/7, 0, 0), ×2, 35 cm⁻¹, 4.4 km/s, 1.7 ps, 3.0%; branch 3 at q = (0, 0, 1/9), ×2, 26 cm⁻¹, 4.1 km/s, 2.1 ps, 2.2%; branch 3 at q = (1/7, 1/5, 0), ×4, 48 cm⁻¹, 4.1 km/s, 0.89 ps, 2.2%; branch 1 at q = (0, 0, 1/9), ×2, 12 cm⁻¹, 2.0 km/s, 8.5 ps, 2.1%; branch 1 at q = (1/7, 0, 0), ×2, 17 cm⁻¹, 2.1 km/s, 4.9 ps, 2.0%; branch 2 at q = (0, 1/5, 0), ×2, 17 cm⁻¹, 2.1 km/s, 4.8 ps, 1.9%; branch 1 at q = (1/7, 1/5, 1/9), ×8, 24 cm⁻¹, 1.9 km/s, 2.0 ps, 1.8%; branch 1 at q = (1/7, 0, 1/9), ×4, 18 cm⁻¹, 1.9 km/s, 3.3 ps, 1.6%. The modes nearest Γ also stand for the longer waves that the mesh misses, so their shares, and those of the lowest frequencies, depend on the mesh. The four-phonon rates are sampled at random, so the lifetime and share of a mode that is scattered mostly that way can be far off.", "It would be 28% higher without four-phonon scattering, the same with one isotope of each element, and the same by relaxation times, which treat every collision as resisting the flow. Tunnelling between modes gives 73% of it, or 0.49 W/(m K), which is left out of the shares of the heat above. Our own correction for the longest sound waves, which phono3py's mesh samples poorly, gives 3% of the conductivity. In grains of 100 nm, whose walls scatter every phonon, it is 0.67 W/(m K), or 99% as much. That includes 0.49 W/(m K) of tunnelling, which was calculated again with the walls' scattering added to the modes' widths. Of the heat in those grains, tunnelling aside, half is carried below 102 cm⁻¹ and nine tenths below 369, and the lowest three branches carry 42%. With tunnelling, the conductivity within such a grain is 0.67 W/(m K) along a, 0.67 along b and 0.68 along c. Tunnelling isn't calculated again for the mean values without four-phonon scattering and with one isotope of each element, but is held at 0.49 W/(m K).", "By the fitted force constants, the lowest optical mode at Γ is 51 cm⁻¹, moving the atoms mostly along c, with 52% of its kinetic energy on Cd, 34% on F (33% on F2) and 14% on K; and the lowest mode of the waves that double the cell, at q = (0, 1/2, 0), is 36 cm⁻¹, moving the atoms mostly along c, with 55% of its kinetic energy on Cd, 29% on F (22% on F2) and 16% on K. Under 40 cm⁻¹ the fit can be off by tens of cm⁻¹, and can hide a weak instability. A mode can be low because its atoms are heavy, so these shares needn't show which atom is held most loosely.", "At 600 K its phonons are strongly damped. Heat then also shifts their frequencies, which is left out, and can change the value by a third or more.", "A separate calculation of its harmonic spectrum, by frozen waves, found no imaginary mode at its own wavevectors."]}, "run_times": {"this_property": ["Drawing of randomly displaced supercells: 2 s on 4 vCPUs (AMD EPYC).", "r²SCAN single point, 52 runs: from 10 s (100 atoms, 2 k-points) to 22 s (100 atoms, 6 k-points) on 16 vCPUs (AMD EPYC), summing to 12 min.", "r²SCAN single point, 22 runs: from 11 s (80 atoms, 2 k-points) to 21 s (60 atoms, 4 k-points) on 4 vCPUs (AMD EPYC), summing to 5.8 min.", "r²SCAN DFPT permittivity and Born charges with their ground state (20 atoms, 36 k-points, further k-points of its own for the field's response): 34 s on 16 vCPUs (AMD EPYC).", "phono3py and FourPhonon, phonon Boltzmann transport with three-phonon scattering and randomly sampled four-phonon processes, after a fit of force constants to given forces (20 atoms, 315 three-phonon q-points): 5.5 min on 16 vCPUs (Intel Xeon).", "Together these used 5.1 vCPU-hours."]}}